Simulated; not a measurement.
{"formula": "Ca2MnTaO6", "space_group": "P2_1/m", "property": "band gap", "method": {"name": "HSE06, without phonons or spin–orbit coupling, but for the values that name the coupling", "program": "dft", "known_error": "In our tests on 44 magnetic insulators of 3d metals, HSE06 missed the measured gap, mostly an edge of absorption, by 0.7 eV on average, and was usually too wide."}, "notes": ["Whether the gap is direct is judged in the zone of the magnetic cell, which is twice as large as the crystal's primitive cell and folds its bands.", "That is with the moments along c, and is only an estimate, since a magnet's band edges may be other states in the two methods.", "The remaining notes are on the crystal's structure and ground state.", "A real form can lie above another if it is made at high pressure or temperature. DFT can also misrank two forms, as r²SCAN puts rutile above anatase, and hcp Co above bcc.", "r²SCAN+U can choose the wrong magnetic order, or give one to a crystal that really has none."], "caution": "The crystal's structure or ground state is in some doubt; see the notes after the results.", "values": {"band_gap_eV": 2.45, "gap_type": "indirect, but nearly direct", "least_direct_gap_eV": 2.47, "band_gap_with_spin_orbit_eV": 2.45, "sizes_of_the_largest_moments_within_atomic_spheres_μB": {"Mn": 3.37}}, "structure": {"cell": {"a": 5.46, "b": 7.622, "c": 5.68, "beta": 94.12}, "sites": [["Ca", "2e", 0.0058, 0.25, 0.4323], ["Ca", "2e", 0.4819, 0.25, 0.9526], ["Mn", "2a", 0, 0, 0], ["Ta", "2d", 0.5, 0, 0.5], ["O", "2e", 0.5977, 0.25, 0.5288], ["O", "2e", 0.9079, 0.25, 0.0242], ["O", "4f", 0.2193, 0.0476, 0.6855], ["O", "4f", 0.296, 0.0481, 0.2025]], "relaxed_in": "r²SCAN+U (U = 1.7 eV on Mn)", "starting_structure": "a calculated one from the Materials Project"}, "ground_state": {"method": "r²SCAN+U", "program": "dft", "energy_above_hull_meV_per_atom": 13, "band_gap_eV": 1.05, "band_gap_with_spin_orbit_eV": 1.05, "magnetic_order": "antiferromagnetic"}, "notes_on_the_results": {"notes": ["Spin–orbit coupling doesn't change the gap in r²SCAN+U on this structure, and so is taken not to change HSE06's.", "The remaining notes are on the crystal's structure and ground state.", "The crystal lies 13 meV per atom above another structure of this formula, one built by analogy with a form of Ca₂CrTaO₆, in space group P-1."]}, "run_times": {"this_property": ["HSE06 single point with band energies (40 atoms, 16 k-points, bands at 4 k-points, spin-polarised): 39 min on 16 vCPUs (AMD EPYC)."]}}